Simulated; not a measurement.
{"material": "amorphous Y₂O₃", "defect": "Y vacancy", "method": "These results are calculated by density functional theory, in the hybrid HSE06 unless a key names another functional. The film is modelled by 6 periodic cells, with no surface, which were chosen from 12 for a low energy and a wide gap. First the learned potential PET-MAD-S 1.6 quenched them from the melt at about 600 K/ps, with springs to keep hot anions from pairing. r²SCAN then aged each by keeping whichever of over 100 local disturbances lowered it, and r²SCAN+rVV10 relaxed it to zero stress. Plain r²SCAN then relaxed its atoms once more. Each site is a random Y atom of a cell. The film only relaxes about the defect, and isn't melted or annealed with it. The search can move the defect by a bond or more, and to another place at each charge. Our plane-wave PAW DFT code relaxed each charge at fixed volume and spin, first in r²SCAN (500 eV) from distorted starts and from the neighbouring charges' structures, and then in HSE06 (450 eV) from the best of those, at the k-point (¼, ¼, ¼), with Γ too for the band edges. Spin–orbit coupling and zero-point motion are left out. Charged cells have Kumagai and Oba's correction, and vertical levels that of Gake et al., both in our own code, with the film's dielectric constants from perturbation theory in r²SCAN, at Γ in one to three of its cells.", "known_error": "In our tests, mostly on vacancies, H and main-group guests in oxides and nitrides, a site's thermodynamic level in HSE06 moved by 0.05 eV in VASP at the same structures (root mean square), by 0.2 in a cell four times as large, and by 0.2 with 60% more starts, which moved a mean of six sites by 0.1. Most hardly moved, and a few by 1 eV or more. Those starts moved HSE06's vertical levels by 0.4 eV, and formation energies in both HSE06 and r²SCAN by 0.2, apart from two sites in Si₃N₄. Where we compared them, HSE06's gaps of such cells lay from about 1.5 eV under measured ones (SiO₂ and AlN) to about 1 over (Nb₂O₅), so whether a level near an edge is in a real film's gap isn't settled.", "check_against_measurements": "In HSE06, eleven vertical levels in amorphous oxides were 0.9 eV from measured absorption, photoemission and detrapping energies (root mean square), which misses our bar of 0.6, though an absorption also has the attraction that these leave out. The error in a change was 1.2 eV, against 2.1 for predicting none. HSE06's thermodynamic levels in two silicate glasses failed against redox potentials in melts: under 80% of pairs were in order, and changes were worse than predicting none. A melt compensates each charge and these cells don't, and the errors follow the defect's charge, by about 1 eV for each unit.", "definitions": "A level is the Fermi level at which two relaxed charges are equal in energy, whatever barrier lies between them. A vertical level keeps the atoms of its first charge, and has no attraction between electron and hole. Each method's edges are its own highest filled and lowest empty levels of the same cell with nothing added. They can be tail states, and they and the film's own traps can lie on the miscoordinated atoms that a fast quench leaves. U is the level at which a charge gains an electron less that at which it loses one. It is given only at sites where every carrier is on or beside the defect, so its mean needn't be the difference of the mean levels. A carrier counts as spread if under about half of it lies in a sphere of 15 atoms' volume. So small a cell can't hold a shallow, hydrogen-like state. A state with no unpaired electron is spin-restricted. Each method has its own state of each charge, which is the lowest that it found, except that one with a spread carrier has to be 0.7 eV lower to count, and one with a carrier trapped elsewhere 0.5 eV. Charges that weren't tried can be lower, as the film itself can trap further carriers. A bond is any contact within 0.45 Å of the covalent radii's sum that no third atom bridges at over 80°. Formation energies have the Fermi level at the method's own valence edge, and exchange atoms with hcp Y. They leave out what the glass itself gained, where undoing the defect shows a gain. An atom's spin or share is that in its Voronoi cell.", "charges_tried": ["−1", "−2", "−3"], "site": "3 of 6", "place_angstrom": [3.45, 10.3, 9.93], "bonds_of_the_Y_that_was_there_in_r2scan": "O at 2.15, O at 2.20, O at 2.21, O at 2.27, O at 2.30 Å", "the_host_cells_atoms_by_number_of_bonds_in_r2scan": {"O": {"3": 8, "4": 50, "5": 5}, "Y": {"5": 8, "6": 29, "7": 5}}, "structure_before_relaxing_made_from_the_r2scan_host": {"lattice_angstrom": [[11.461, 0.265, 0.094], [0.265, 11.883, 0.125], [0.094, 0.125, 11.383]], "positions_angstrom": {"O1": [6.71, 1.31, 3.44], "O2": [4.58, 6.41, 10.09], "O3": [4.72, 5.18, 1.33], "O4": [3.62, 2.58, 8.12], "O5": [1.41, 2.02, 0.9], "O6": [9.84, 6.15, 3.15], "O7": [6.94, 0.76, 10.71], "O8": [3.59, 11.79, 5.67], "O9": [6.37, 10.37, 5.08], "O10": [2.15, 11.18, 8.25], "O11": [0.48, 10.54, 5.51], "O12": [2.15, 4.86, 11.24], "O13": [4.15, 1.92, 2.2], "O14": [1.6, 4.61, 2.91], "O15": [4.21, 11.12, 2.87], "O16": [2.88, 2.6, 5.21], "O17": [5.67, 2.54, 5.7], "O18": [8.7, 9.06, 3.64], "O19": [7.42, 6.36, 9.62], "O20": [11.04, 9.71, 8.73], "O21": [11.28, 8.02, 6.42], "O22": [7.31, 3.06, 0.83], "O23": [10.63, 5.05, 0.71], "O24": [3.86, 7.91, 2.62], "O25": [1.41, 9.98, 10.68], "O26": [9.98, 2.4, 0.68], "O27": [8.78, 3.75, 6.61], "O28": [8.49, 0.6, 5.7], "O29": [8.32, 6.71, 6.5], "O30": [1.1, 4.23, 8.65], "O31": [-0.27, 1.74, 9.38], "O32": [0.36, 8.18, 3.08], "O33": [2.91, 9.12, 5.62], "O34": [4.68, 5.31, 4.42], "O35": [1.42, 7.47, 0.61], "O36": [7.16, 11.08, 1.8], "O37": [1.02, 0.93, 3.74], "O38": [6.87, 3.22, 9.31], "O39": [7.2, 8.75, 0.53], "O40": [5.21, 5.1, 7.82], "O41": [10.17, 2.69, 3.69], "O42": [10.24, 11.42, 3.48], "O43": [10.7, 6.84, 9.01], "O44": [4.76, 9.11, 8.6], "O45": [5.89, 11.78, 7.91], "O46": [9.0, 0.25, 9.08], "O47": [8.81, 9.64, 6.3], "O48": [10.35, 11.24, 0.39], "O49": [10.15, 7.96, 0.41], "O50": [6.57, 7.58, 3.22], "O51": [7.8, 4.4, 3.88], "O52": [0.31, 1.78, 6.39], "O53": [4.58, 9.03, 11.45], "O54": [4.51, 3.21, 10.85], "O55": [9.44, 4.22, 9.52], "O56": [1.48, 11.01, 1.97], "O57": [2.05, 7.65, 8.48], "O58": [11.37, 4.82, 5.98], "O59": [4.24, 12.1, 10.81], "O60": [2.87, 5.96, 6.44], "O61": [7.75, 5.72, 1.06], "O62": [5.25, 7.91, 6.1], "O63": [7.92, 9.5, 9.15], "Y64": [11.04, 1.03, 2.0], "Y65": [9.46, 8.31, 7.87], "Y66": [5.46, 9.4, 2.04], "Y67": [8.03, 11.24, 3.84], "Y68": [7.23, 8.31, 5.23], "Y69": [8.01, 11.31, 7.62], "Y70": [7.66, 2.53, 5.04], "Y71": [4.81, 10.2, 6.58], "Y72": [10.77, 3.45, 7.81], "Y73": [10.59, 9.27, 4.7], "Y74": [9.08, 3.98, 2.0], "Y75": [9.42, 5.37, 5.15], "Y76": [1.3, 9.39, 7.14], "Y77": [3.5, 6.97, 0.63], "Y78": [10.61, 0.78, 5.13], "Y79": [6.14, 5.49, 2.93], "Y80": [0.55, 7.94, 10.06], "Y81": [7.42, 4.87, 7.98], "Y82": [0.34, 3.37, 10.84], "Y83": [11.73, 9.68, 1.36], "Y84": [3.05, 3.69, 1.46], "Y85": [4.22, 4.07, 6.13], "Y86": [2.85, 0.4, 1.17], "Y87": [11.43, 11.69, 9.73], "Y88": [4.18, 7.09, 7.9], "Y89": [8.35, 10.78, 11.15], "Y90": [3.31, 4.37, 9.44], "Y91": [0.86, 6.01, 7.26], "Y92": [8.53, 7.68, 1.98], "Y93": [6.23, 4.71, 11.03], "Y94": [2.33, 1.22, 7.0], "Y95": [0.31, 6.13, 2.0], "Y96": [6.3, 8.26, 10.08], "Y97": [6.14, 1.29, 1.32], "Y98": [5.28, 1.55, 9.31], "Y99": [0.92, 3.1, 4.39], "Y100": [3.65, 7.23, 4.65], "Y101": [4.55, 1.22, 4.29], "Y102": [9.39, 6.13, 10.63], "Y103": [8.68, 2.21, 10.31], "Y104": [2.3, 10.75, 4.1]}}, "gap_in_hse06_ev": 5.29, "gap_in_r2scan_ev": 4.3, "levels": [{"charges": "−1/−2", "above_valence_edge_in_hse06_ev": 2.56, "below_conduction_edge_in_hse06_ev": 2.73, "above_valence_edge_in_r2scan_ev": 1.54}, {"charges": "−2/−3", "above_valence_edge_in_hse06_ev": 2.0, "below_conduction_edge_in_hse06_ev": 3.29, "above_valence_edge_in_r2scan_ev": 1.53}, {"charges": "−1/−3", "above_valence_edge_in_hse06_ev": 2.28, "below_conduction_edge_in_hse06_ev": 3.01, "above_valence_edge_in_r2scan_ev": 1.54}], "vertical_levels": [{"from_charge": "−2", "to_charge": "−3", "above_valence_edge_in_hse06_ev": 4.36, "below_conduction_edge_in_hse06_ev": 0.94}, {"from_charge": "−3", "to_charge": "−2", "above_valence_edge_in_hse06_ev": 0.39, "below_conduction_edge_in_hse06_ev": 4.9}], "u_by_charge_in_hse06_ev": {"−2": -0.56}, "states_in_hse06": [{"charge": "−1", "unpaired_electrons": 0, "carriers": "on or beside the defect", "lowest_of_the_charges_tried_at_fermi_levels": "below 2.28 eV", "formation_energy_in_r2scan_ev": 11.05, "correction_included_in_hse06_ev": 0.35, "Y_atoms_that_moved_over_1.2_angstrom_and_may_have_moved_the_defect": 2, "new_bonds_between_anions": ["O44–O62 at 1.47 Å"], "unpaired_electrons_tried_in_either_method": [0, 2], "starts": {"HSE06": 2, "r²SCAN": 39}, "largest_force_ev_per_angstrom": 0.009, "relaxed_positions_of_atoms_that_moved_over_0.15_angstrom": {"O1": [6.41, 1.21, 3.64], "O2": [5.06, 6.23, 10.67], "O3": [4.65, 4.77, 1.89], "O4": [3.81, 2.53, 8.22], "O5": [1.31, 1.97, 0.52], "O6": [9.94, 5.94, 3.08], "O8": [3.61, 11.95, 5.6], "O9": [6.21, 10.08, 4.91], "O10": [1.97, 11.29, 8.12], "O11": [0.69, 10.56, 5.17], "O12": [2.35, 4.92, 11.39], "O13": [3.8, 1.54, 2.52], "O15": [3.92, 10.4, 2.58], "O16": [2.61, 2.74, 5.47], "O17": [5.4, 3.52, 5.2], "O18": [8.7, 8.89, 3.7], "O19": [7.83, 6.87, 9.24], "O20": [11.14, 9.79, 8.6], "O21": [11.83, 8.03, 6.04], "O22": [7.28, 2.74, 1.09], "O23": [10.75, 4.96, 0.55], "O24": [3.88, 7.22, 3.04], "O27": [8.33, 3.87, 6.62], "O28": [8.42, 0.71, 5.59], "O29": [8.61, 6.85, 6.47], "O30": [1.77, 4.43, 8.55], "O31": [0.43, 1.75, 8.95], "O32": [0.49, 8.05, 3.12], "O33": [3.28, 8.91, 5.87], "O34": [5.76, 6.51, 5.81], "O36": [6.98, 10.99, 1.92], "O37": [0.72, 1.21, 3.43], "O38": [6.97, 3.78, 9.57], "O39": [7.24, 8.62, 0.61], "O40": [4.84, 5.36, 8.07], "O41": [9.78, 2.93, 4.0], "O42": [10.09, 11.29, 3.36], "O43": [10.85, 6.99, 8.99], "O44": [4.88, 9.11, 8.5], "O45": [6.09, 11.99, 7.76], "O46": [9.28, 1.06, 8.63], "O47": [8.9, 9.75, 6.39], "O49": [10.22, 7.86, 0.55], "O50": [6.64, 7.37, 3.26], "O51": [7.6, 4.59, 3.75], "O52": [0.11, 1.68, 6.19], "O53": [4.58, 8.77, 11.77], "O54": [4.61, 2.97, 11.13], "O55": [9.9, 4.09, 9.47], "O56": [1.4, 10.91, 1.85], "O57": [2.14, 7.65, 8.3], "O58": [11.15, 4.73, 6.15], "O59": [4.65, 12.01, 11.18], "O60": [2.73, 5.96, 5.96], "O61": [7.98, 5.55, 0.8], "O62": [5.95, 8.62, 7.62], "O63": [8.12, 9.88, 9.33], "Y64": [11.24, 1.01, 1.55], "Y65": [9.29, 8.4, 8.1], "Y66": [5.58, 9.11, 2.3], "Y67": [7.89, 11.2, 3.93], "Y68": [7.22, 8.17, 5.31], "Y69": [8.21, 11.52, 7.7], "Y70": [7.55, 2.7, 4.86], "Y71": [4.89, 10.53, 6.59], "Y72": [10.2, 2.93, 7.65], "Y76": [1.41, 9.52, 7.03], "Y77": [3.56, 6.62, 0.93], "Y78": [10.51, 0.75, 4.83], "Y79": [5.56, 5.57, 3.79], "Y80": [0.84, 8.04, 9.96], "Y81": [7.09, 5.28, 7.87], "Y82": [0.46, 3.41, 10.48], "Y83": [11.54, 9.58, 1.35], "Y84": [2.86, 3.23, 1.48], "Y85": [3.82, 4.11, 6.56], "Y86": [2.9, -1.44, 0.36], "Y87": [11.59, 11.73, 9.6], "Y88": [4.14, 7.29, 7.22], "Y89": [8.29, 10.71, 11.38], "Y90": [3.65, 4.43, 9.69], "Y92": [8.5, 7.39, 2.03], "Y93": [6.23, 4.53, 11.63], "Y94": [1.97, 1.42, 7.35], "Y95": [0.33, 5.99, 1.77], "Y96": [6.22, 8.14, 10.22], "Y97": [5.71, 1.04, 1.34], "Y98": [5.18, 1.31, 9.5], "Y99": [0.72, 3.2, 4.49], "Y100": [2.27, 7.5, 4.43], "Y101": [4.42, 1.68, 4.49], "Y102": [9.51, 6.04, 10.49], "Y103": [8.48, 2.37, 10.45], "Y104": [2.38, 11.34, 3.78]}}, {"charge": "−2", "unpaired_electrons": 1, "carriers": "on or beside the defect", "formation_energy_in_r2scan_ev": 12.59, "correction_included_in_hse06_ev": 0.87, "Y_atoms_that_moved_over_1.2_angstrom_and_may_have_moved_the_defect": 2, "atoms_with_most_spin": [{"atom": "O44", "spin": 0.67, "from_where_the_vacancy_was_made_angstrom": 2.1, "bonds": "Y at 2.32, Y at 2.34, Y at 2.41 Å"}, {"atom": "O62", "spin": 0.33, "from_where_the_vacancy_was_made_angstrom": 4.1, "bonds": "Y at 2.24, Y at 2.27, Y at 2.29 Å"}], "other_minima": [{"uncorrected_energy_over_this_in_hse06_ev": 0.53, "unpaired_electrons": 1}, {"uncorrected_energy_over_this_in_hse06_ev": 0.91, "unpaired_electrons": 1}], "unpaired_electrons_tried_in_either_method": [1], "starts": {"HSE06": 4, "r²SCAN": 18}, "largest_force_ev_per_angstrom": 0.008, "relaxed_positions_of_atoms_that_moved_over_0.15_angstrom": {"O1": [6.46, 1.19, 3.61], "O2": [5.04, 6.3, 10.64], "O3": [4.67, 4.81, 1.83], "O4": [3.8, 2.62, 8.18], "O5": [1.32, 2.01, 0.54], "O6": [9.95, 5.97, 3.04], "O7": [7.07, 0.72, 10.62], "O9": [6.2, 10.09, 4.81], "O10": [1.93, 11.32, 8.09], "O11": [0.69, 10.55, 5.17], "O12": [2.32, 5.01, 11.43], "O13": [3.89, 1.65, 2.49], "O15": [3.98, 10.52, 2.53], "O16": [2.67, 2.76, 5.46], "O17": [5.46, 3.45, 5.14], "O18": [8.71, 8.91, 3.66], "O19": [7.8, 6.87, 9.21], "O20": [11.13, 9.81, 8.58], "O21": [11.83, 8.02, 6.03], "O22": [7.26, 2.78, 1.03], "O23": [10.73, 4.99, 0.53], "O24": [3.87, 7.24, 3.03], "O27": [8.35, 3.88, 6.58], "O28": [8.45, 0.73, 5.58], "O29": [8.61, 6.84, 6.42], "O30": [1.62, 4.46, 8.68], "O31": [0.44, 1.77, 8.94], "O32": [0.51, 8.06, 3.1], "O33": [3.26, 8.89, 5.82], "O34": [5.73, 6.32, 5.78], "O35": [1.54, 7.56, 0.59], "O36": [7.03, 11.01, 1.89], "O37": [0.79, 1.18, 3.45], "O38": [6.91, 3.7, 9.49], "O40": [4.82, 5.39, 8.08], "O41": [9.83, 2.92, 3.94], "O42": [10.14, 11.31, 3.33], "O43": [10.81, 7.03, 8.96], "O44": [4.6, 9.16, 8.64], "O45": [6.12, 12.05, 7.73], "O46": [9.3, 1.09, 8.6], "O47": [8.94, 9.79, 6.34], "O48": [10.32, 11.26, 0.23], "O50": [6.64, 7.37, 3.23], "O51": [7.64, 4.58, 3.7], "O52": [0.14, 1.71, 6.18], "O53": [4.57, 8.84, 11.77], "O54": [4.56, 3.07, 11.06], "O55": [9.85, 4.1, 9.47], "O56": [1.43, 10.92, 1.84], "O57": [2.11, 7.64, 8.28], "O58": [11.17, 4.73, 6.13], "O59": [4.66, 12.12, 11.14], "O60": [2.71, 5.93, 5.98], "O61": [7.97, 5.57, 0.76], "O62": [6.1, 8.59, 7.26], "O63": [8.11, 9.9, 9.29], "Y64": [11.26, 1.03, 1.57], "Y65": [9.25, 8.41, 8.05], "Y66": [5.6, 9.16, 2.3], "Y67": [7.92, 11.17, 3.92], "Y68": [7.15, 8.15, 5.33], "Y69": [8.23, 11.55, 7.68], "Y70": [7.59, 2.68, 4.82], "Y71": [4.96, 10.47, 6.65], "Y72": [10.22, 2.97, 7.64], "Y76": [1.43, 9.51, 7.02], "Y77": [3.57, 6.69, 0.91], "Y78": [10.54, 0.74, 4.83], "Y79": [5.61, 5.54, 3.71], "Y80": [0.82, 8.08, 9.93], "Y81": [7.08, 5.32, 7.79], "Y82": [0.44, 3.42, 10.48], "Y83": [11.56, 9.6, 1.34], "Y84": [2.89, 3.28, 1.45], "Y85": [3.95, 4.17, 6.48], "Y86": [2.93, -1.35, 0.31], "Y87": [11.6, 11.75, 9.58], "Y88": [4.19, 7.36, 7.23], "Y89": [8.3, 10.71, 11.35], "Y90": [3.57, 4.51, 9.66], "Y92": [8.49, 7.42, 2.0], "Y93": [6.21, 4.58, 11.54], "Y94": [2.01, 1.44, 7.32], "Y95": [0.36, 6.01, 1.73], "Y96": [6.15, 8.23, 10.13], "Y97": [5.74, 1.05, 1.32], "Y98": [5.23, 1.45, 9.46], "Y99": [0.77, 3.2, 4.48], "Y100": [2.27, 7.44, 4.43], "Y101": [4.46, 1.61, 4.48], "Y102": [9.5, 6.08, 10.46], "Y103": [8.49, 2.38, 10.42], "Y104": [2.4, 11.27, 3.81]}}, {"charge": "−3", "unpaired_electrons": 0, "lowest_of_the_charges_tried_at_fermi_levels": "above 2.28 eV", "formation_energy_in_r2scan_ev": 14.12, "correction_included_in_hse06_ev": 1.52, "Y_atoms_that_moved_over_1.2_angstrom_and_may_have_moved_the_defect": 1, "other_minima": [{"uncorrected_energy_over_this_in_hse06_ev": 0.52, "unpaired_electrons": 0}], "unpaired_electrons_tried_in_either_method": [0], "starts": {"HSE06": 2, "r²SCAN": 12}, "largest_force_ev_per_angstrom": 0.007, "relaxed_positions_of_atoms_that_moved_over_0.15_angstrom": {"O5": [1.33, 1.93, 0.69], "O9": [6.36, 10.26, 4.96], "O10": [1.77, 11.39, 8.13], "O13": [4.28, 2.07, 2.4], "O14": [1.57, 4.46, 2.78], "O15": [4.14, 10.77, 2.6], "O17": [5.73, 2.7, 5.71], "O24": [4.12, 7.57, 2.67], "O32": [0.24, 8.04, 3.07], "O41": [10.07, 2.81, 3.85], "O44": [4.99, 9.05, 8.48], "O45": [6.01, 11.84, 7.82], "O50": [6.75, 7.45, 3.29], "O53": [4.6, 9.04, 11.66], "O56": [1.48, 10.85, 2.0], "O59": [4.64, 12.32, 11.19], "Y64": [11.24, 1.0, 1.85], "Y66": [5.65, 9.24, 2.16], "Y80": [0.68, 8.04, 10.06], "Y83": [11.59, 9.62, 1.41], "Y84": [2.99, 3.35, 1.29], "Y86": [2.94, -1.14, 0.39], "Y97": [5.91, 1.09, 1.25], "Y101": [4.62, 1.41, 4.36], "Y104": [2.41, 10.91, 4.01]}}]}